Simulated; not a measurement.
{"formula": "Hf4TiN4", "space_group": "I4/m", "property": "plasma frequency and Fermi velocity", "method": {"name": "r²SCAN", "program": "The DFT code and BoltzTraP2 26.3.1", "known_error": "In our tests on 28 metals, its plasma frequencies missed the measured ones by 13% in the median and were mostly too high, most of all in the magnets Fe and FeSn, at 1.7 and 2.6 times the measured."}, "notes": ["BoltzTraP2 interpolated the bands from 1998 irreducible k-points. The sums over the Fermi surface are at 300 K, without spin–orbit coupling. The plasma frequency is Drude's, unscreened. All electrons are taken to have one mean free path λ, which isn't calculated. Correlations that make electrons heavier are left out.", "These are the figures of the magnetic order that is given, and can change much with that order."], "caution": "The crystal's structure or ground state is in some doubt; see the notes after the results.", "values": {"plasma_frequency_eV": 3.62, "rms_fermi_velocity_1e5_m_per_s": 3.93, "resistivity_times_mean_free_path_1e-16_ohm_m2": 16.6, "lowest_plasma_frequency_eV": 2.8, "highest_plasma_frequency_eV": 3.97, "resistivity_times_mean_free_path_along_best_axis_1e-16_ohm_m2": 14.4, "resistivity_times_mean_free_path_along_worst_axis_1e-16_ohm_m2": 23.9, "spin_polarisation_of_current_percent": -12}, "structure": {"cell": {"a": 7.014, "c": 4.55}, "sites": [["Hf", "8h", 0.1961, 0.3943, 0], ["Ti", "2a", 0, 0, 0], ["N", "8h", 0.0979, 0.7018, 0]], "relaxed_in": "r²SCAN", "starting_structure": "a calculated one from the Alexandria database"}, "ground_state": {"method": "r²SCAN", "program": "dft", "energy_above_hull_meV_per_atom": 53, "magnetic_order": "ferromagnetic", "kind_of_order_is_decided_in_this_method": false}, "notes_on_the_results": {"notes": ["The plasma frequency is 3.97 eV in the ab plane and 2.80 along c, with a root mean square of 3.62.", "The resistivity times λ is 14.4 × 10⁻¹⁶ Ω m² in the ab plane and 23.9 along c, with a harmonic mean of 16.6.", "The mean plasma frequency is 2.40 eV for the majority spin and 2.71 eV for the minority spin, which add in squares. In these sums the two spins have 0.16 and 0.25 states per eV and atom, with root-mean-square velocities of 4.20 and 3.76 × 10⁵ m/s. With one relaxation time, the current's spin polarisation is 12%, in favour of the minority spin.", "The remaining notes are on the crystal's structure and ground state.", "The magnetic order is undecided, since the lowest states are too close to rank with confidence. DFT often gives a metal weak moments that the real one lacks, so this one's may not be real."]}, "run_times": {"this_property": ["r²SCAN single point with band energies, 8 runs (9 atoms, 768 k-points, spin-polarised): from 13 s (bands at 94 k-points) to 39 s (bands at 999 k-points) on 16 vCPUs (AMD EPYC), summing to 3.4 min.", "BoltzTraP2, band interpolation and Boltzmann transport, 4 runs (9 atoms, 8 bands): from 8 s (94 irreducible k-points) to 30 s (1,998 irreducible k-points) on 4 vCPUs (AMD EPYC), summing to 57 s.", "Together these used 58 vCPU-minutes."]}}